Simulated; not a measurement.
{"formula": "NbVC", "space_group": "P3m1", "property": "orbital make-up of the electronic states", "method": {"name": "r²SCAN, with Löwdin's projections of the states", "program": "our DFT code", "known_error": "In our tests on 61 crystals, our DFT code and VASP agreed within 0.05 eV on a centre and 1 point on a share nine times in ten, but another choice of orbitals often changes a share by 10 to 60% of itself, and typically moves a centre by 0.1 eV, or by 0.3 for an early metal's d and 0.7 for a metal's p."}, "notes": ["Our DFT code projects the states on free atoms' orbitals, made orthogonal by Löwdin's method, and our own script averages over energy, so counts and shares are approximate.", "A shell's centre is the mean energy of the middle 80% of its filled states, over all its element's atoms, and its marks are the means around their 10% and 90% points. Its count includes its share of the bonds, so a formally empty shell has one too.", "Energies are from the Fermi level, and states are counted down to −17 eV. A shell may have gaps between its marks, so its centre is a mean and needn't be a level. Weight in a distant band can pull a mark far out, and the centre too.", "Densities of states are of both spins, and are converged to about 5%, except beside narrow peaks and in dips. Those at the Fermi level are averaged over about 0.1 eV, so beside a steep edge they take in its tail.", "The rest of the states lies in shells that aren't named, such as most elements' outer s, or in no orbital, as between the atoms. Most metals' empty p shells aren't projected on, so their neighbours' counts and shares take in part of that weight."], "values": {"filled_shells": {"Nb 4d": {"electrons_per_atom": 4.1, "centre_eV": -2.72, "lower_mark_eV": -7.2, "upper_mark_eV": -0.6}, "V 3d": {"electrons_per_atom": 3.8, "centre_eV": -2.2, "lower_mark_eV": -5.6, "upper_mark_eV": -0.5}, "C 2p": {"electrons_per_atom": 3.2, "centre_eV": -4.38, "lower_mark_eV": -5.8, "upper_mark_eV": -2.6}}, "states_at_the_fermi_level_per_eV_per_atom": 0.32, "mean_states_per_eV_per_atom_in_ranges_from_the_fermi_level": {"−1.5 to 0 eV": 0.76, "−0.3 to 0 eV": 0.4, "0 to 0.3 eV": 0.47, "0 to 1.5 eV": 0.6}, "shares_at_the_fermi_level_percent": {"V 3d": 59, "Nb 4d": 36, "C 2p": 2, "the rest": 3}, "states_at_the_fermi_level_per_eV_per_atom_of_its_element": {"Nb 4d": 0.35, "V 3d": 0.56, "C 2p": 0.022}}, "structure": {"cell": {"a": 3.017, "c": 4.756}, "sites": [["Nb", "1a", 0, 0, 0], ["V", "1b", "1/3", "2/3", 0.498], ["C", "1c", "2/3", "1/3", 0.7222]], "relaxed_in": "r²SCAN", "starting_structure": "a calculated one from the Alexandria database"}, "ground_state": {"method": "r²SCAN", "program": "our DFT code", "energy_above_hull_meV_per_atom": 74, "magnetic_order": "none"}, "notes_on_the_results": {"notes": ["Within 1.5 eV of the Fermi level the density of states, per eV and atom and averaged over about 0.1 eV, is highest (1.28) at −1.45 eV. It stays above half of that from −2.18 to −1.07 eV, which reaches beyond those 1.5 eV. Within 1.5 eV of the Fermi level it is lowest (0.28) at −0.05 eV."]}, "run_times": {"this_property": ["Our DFT code, r²SCAN single point with density of states (3 atoms, 1,568 k-points, 8,750-point k-mesh for the density of states): 26 s on 4 vCPUs (AMD EPYC)."]}}